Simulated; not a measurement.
{"formula": "BaCuScSe3", "space_group": "Cmcm", "property": "core-level shift in X-ray photoemission", "of": {"line": "Sc 2p", "reference": "scandium, in space group 194"}, "method": {"name": "r²SCAN without spin–orbit coupling, with a core electron taken out of one atom in a supercell of 36 atoms, and the valence electrons relaxed (ΔSCF). Our own script subtracts the reference crystal's result", "program": "VASP 6.6.1, with our DFT code and pydefect 0.10.1 for a charged supercell's images", "known_error": "In our tests on 31 lines of mostly covalent crystals with a gap and no oxygen or halogen, it missed the measured shifts by 0.3 eV on average, usually too high, and by about 0.9 in diamond, AlN and ZnS, while in ionic oxides most shifts were about 1 eV too high."}, "notes": ["The hole leaves the supercell charged. The screening part includes a correction of +0.28 eV for its periodic images, with the electrons' permittivity of 6.7 to 8.4 that our DFT code gives in r²SCAN.", "Counted from the valence band's top, as the known error's measurements of such crystals are too, a shift tells as much of that top as of the atom's charge. Counted from the Fermi level, as most spectra are, the line would lie higher by up to that top's real distance from the conduction band. The top is r²SCAN's, whose error differs between kinds of state, so a small shift between two crystals with unlike tops may be the functional's.", "A positive shift is a higher binding energy than the reference's. The initial-state part is from the level's depth in the ground state, and the screening part is positive where the hole is screened less well than in the reference. Satellites, vibrations and surfaces are left out.", "The level's depth is from the crystal's own cell, and the screening part from two runs of the supercell with the same settings, with the hole and without. There the hole's atom is a species of its own, and the others may have softer PAW files.", "The reference was calculated at its measured structure.", "The remaining notes are on the crystal's structure and ground state.", "r²SCAN puts Cu's and Ag's filled d levels too high, so such a compound's gap is typically 0.6 to 1.1 eV too narrow, and can close."], "structure": {"cell": {"a": 4.061, "b": 13.928, "c": 10.247}, "sites": [["Ba", "4c", 0, 0.2525, 0.25], ["Cu", "4c", 0, 0.5329, 0.25], ["Sc", "4a", 0, 0, 0], ["Se", "4c", 0, 0.9345, 0.25], ["Se", "8f", 0, 0.3709, 0.5532]], "relaxed_in": "r²SCAN", "starting_structure": "a calculated one, made by putting other elements into a structure from the Materials Project or the Crystallography Open Database and relaxing it with the learned potential PET-OMat"}, "values": {"binding_energy_from_the_valence_band_top_eV": 400.19, "binding_energy_shift_eV": 1.89, "initial_state_part_eV": 0.98, "screening_part_eV": 0.92, "counted_from": "the valence band's top", "reference_counted_from": "the Fermi level"}, "ground_state": {"method": "r²SCAN", "program": "our DFT code", "energy_above_hull_meV_per_atom": 0, "magnetic_order": "none"}, "run_times": {"this_property": ["Our DFT code, r²SCAN DFPT permittivity and Born charges with their ground state (12 atoms, 120 k-points, further k-points of its own for the field's response): 53 s on 16 vCPUs (AMD EPYC).", "pydefect, image-charge correction: 3 s on 4 vCPUs (AMD EPYC).", "Its runs, timed or not, include those on its reference."]}}